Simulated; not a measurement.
{"material": "P2₁/c Pt₅Se₄(001) on Pnnm PtGe₂(101)", "family": "joints between two conductors", "design": {"substrate": "PtGe2", "film": "Pt5Se4", "fit": 1}, "method": "One abrupt interface between two stoichiometric slabs in vacuum, at 0 K, with the film strained to the substrate. Indices are on the axes of each space group's standard setting. Each crystal was relaxed beforehand in r²SCAN+rVV10 in VASP. The learned potential PET-MAD ranked its faces and endings, and with D3 chose the arrangement, and but for magnetic metals and some other magnets set the film's thinning and inner displacements and each slab's far face, which DFT holds as they are. r²SCAN+rVV10 in our DFT code (PAW, 480 eV, dipole correction) relaxed up to 6 Å on each side of the interface, and the same atoms of each slab alone, for up to three pairs of endings. The values are those of the pair with the highest work of separation less the cost of its two cuts, which is the potential's less what the bare slabs gain in DFT.", "check_against_measurements": {"summary": "The works were compared with published values for 30 pairs. The 6 pairs of solid elements, whose values rest on estimated surface energies, were 0.27 J/m² off (root mean square), but the 24 of a metal on a carbide, nitride or boride, mostly measured as liquid drops and then raised by 28% (the median by which the solid metals' calculated surface energies exceed their liquids' measured surface tensions), were 1.3 J/m² too high on average, and their differences hardly beat predicting none (1.15 against 1.26 J/m²). The work functions of 41 faces, nearly all of elements, were 0.31 eV off, and 0.11 eV too low on average. Works between other compounds, and the distance, are unchecked. About a fifth of the library was added after this comparison: most of its magnets, ordered alloys and semimetals, every crystal of over 24 atoms, and those with Pr, Nd or a noble gas.", "properties": {"work of separation": {"bar": "missed, with an error in a change of 1.18 J/m², against a bar of 0.45 and 1.44 for predicting no change", "least_change_taken_as_resolved": "1.45 J/m²"}, "contact potential": {"bar": "missed, with an error in a change of 0.41 eV, against a bar of 0.30 and 0.82 for predicting no change", "least_change_taken_as_resolved": "0.45 eV"}}}, "warnings": ["Nothing tests how far the two crystals would react in time, or whether this interface could be grown. Other faces, endings or oxygen contents can give very different values."], "substrate": {"formula": "PtGe2", "space_group": "Pnnm", "lattice_lengths_A": [5.759, 6.216, 2.939], "face": "(101)", "cells_in_the_ending": 1, "outer_planes_before_relaxing": "Ge₂, Pt₂ at 0.4 Å, Ge₂ at 0.9 Å, Ge₂ at 2.6 Å", "on_the_relaxed_bare_face": "each element's outermost atom lies at a depth of 0.0 Å for Ge and 0.4 Å for Pt", "bare_work_function_eV": 4.75}, "film": {"formula": "Pt5Se4", "space_group": "P2_1/c", "lattice_lengths_A": [6.603, 4.636, 11.174], "face": "(001)", "cells_in_the_ending": 1, "outer_planes_before_relaxing": "Pt, Se₂ at 0.3 Å, Pt₃ at 1.9 Å", "on_the_relaxed_bare_face": "each element's outermost atom lies at a depth of 0.0 Å for Pt and 0.0 Å for Se", "note": "The lattice lengths are the unstrained crystal's, and the bare levels the strained film's.", "bare_work_function_eV": 5.31}, "fit": "4 cells of Pt₅Se₄(001) on 3 of PtGe₂(101), with [100] along [10-1], in 120.6 Å² and 198 atoms; the film is strained by +0.5% and −2.1% in the plane and +0.8% along its normal", "values": {"work_of_separation_J_per_m2": 1.38, "shortest_distance_across_A": 2.49, "contact_potential_eV": 0.56}, "standard_errors": {}, "definitions": {"work_of_separation_J_per_m2": "The energy to part the interface into two relaxed slabs, with the film still strained.", "shortest_distance_across_A": "The shortest distance between an atom of the substrate and one of the film.", "contact_potential_eV": "The film's work function less the substrate's, on the bare faces that join."}, "search": ["the learned potential PET-MAD, with D3's dispersion, relaxed 32 placings, and has a work of separation of 1.46 J/m² for this one", "PtGe₂ ends, before relaxing and in one cell of its face, in Ge₂, Pt₂ at 0.4 Å, Ge₂ at 0.9 Å, Ge₂ at 2.6 Å", "Pt₅Se₄ ends, before relaxing and in one cell of its face, in Pt, Se₂ at 0.3 Å, Pt₃ at 1.9 Å"], "other_endings": [], "bonding": "shortest distance across 2.49 Å (Se–Ge, the film's atom first); contacts within 1.17 times their covalent radii and 0.7 Å of both atoms' shortest: Se–Ge 3.3 per nm² at 2.49–2.64 Å, Pt–Ge 5.0 per nm² at 2.50–2.75 Å, Se–Pt 0.8 per nm² at 2.64 Å, Pt–Pt 2.5 per nm² at 2.75–2.99 Å", "structure": {"cell_A": [[0.0, 6.465, 0.0], [-18.647, 0.0, 0.0], [0.0, 0.0, 40.96]], "symbols": "Ge Ge Pt Pt Ge Ge Ge Ge Pt Pt Ge Ge Ge Ge Pt Pt Ge Ge Ge Ge Pt Pt Ge Ge Ge Ge Pt Pt Ge Ge Ge Ge Pt Pt Ge Ge Ge Ge Pt Pt Ge Ge Ge Ge Pt Pt Ge Ge Ge Ge Pt Pt Ge Ge Ge Ge Pt Pt Ge Ge Ge Ge Pt Pt Ge Ge Ge Ge Pt Pt Ge Ge Ge Ge Pt Pt Ge Ge Ge Ge Pt Pt Ge Ge Ge Ge Pt Pt Ge Ge Pt Se Se Pt Pt Pt Se Se Pt Pt Se Se Pt Pt Pt Se Se Pt Pt Se Se Pt Pt Pt Se Se Pt Pt Se Se Pt Pt Pt Se Se Pt Pt Se Se Pt Pt Pt Se Se Pt Pt Se Se Pt Pt Pt Se Se Pt Pt Se Se Pt Pt Pt Se Se Pt Pt Se Se Pt Pt Pt Se Se Pt Pt Se Se Pt Pt Pt Se Se Pt Pt Se Se Pt Pt Pt Se Se Pt Pt Se Se Pt Pt Pt Se Se Pt Pt Se Se Pt Pt Pt Se Se Pt", "substrate_atoms": 90, "positions_from_the_learned_potential_A": [[-10.13, 4.62, 6.65], [-11.6, 1.39, 6.66], [-12.37, 5.57, 7.01], [-9.37, 2.34, 7.01], [-8.46, 0.02, 7.13], [-7.05, 3.25, 7.12], [-10.13, 3.18, 9.18], [-11.62, 6.41, 9.19], [-12.44, 4.03, 9.53], [-9.31, 0.8, 9.53], [-8.51, 4.93, 9.92], [-7.03, 1.7, 9.92], [-10.11, 1.82, 11.71], [-11.64, 5.05, 11.71], [-12.43, 2.67, 12.15], [-9.32, 5.9, 12.15], [-8.53, 3.53, 12.58], [-7.0, 0.29, 12.58], [-10.1, 0.44, 14.36], [-11.62, 3.66, 14.36], [-12.39, 1.31, 14.78], [-9.34, 4.55, 14.8], [-8.51, 2.2, 15.14], [-7.03, 5.39, 15.08], [-10.07, 5.43, 17.18], [-11.52, 2.1, 17.04], [-12.42, 6.21, 17.3], [-9.24, 3.07, 17.36], [-8.42, 0.79, 17.73], [-6.97, 4.03, 17.77], [-3.92, 4.62, 6.65], [-5.39, 1.39, 6.66], [-6.15, 5.57, 7.01], [-3.15, 2.34, 7.01], [-2.25, 0.02, 7.13], [-0.84, 3.25, 7.12], [-3.91, 3.18, 9.18], [-5.41, 6.41, 9.19], [-6.23, 4.03, 9.53], [-3.09, 0.8, 9.53], [-2.29, 4.93, 9.92], [-0.81, 1.7, 9.92], [-3.9, 1.82, 11.71], [-5.43, 5.05, 11.71], [-6.22, 2.67, 12.15], [-3.11, 5.9, 12.15], [-2.32, 3.53, 12.58], [-0.79, 0.29, 12.58], [-3.9, 0.46, 14.34], [-5.39, 3.68, 14.33], [-6.19, 1.34, 14.75], [-3.11, 4.58, 14.74], [-2.29, 2.21, 15.14], [-0.8, 5.41, 15.09], [-3.92, 5.41, 17.0], [-5.4, 2.21, 17.05], [-6.19, 6.34, 17.18], [-3.08, 3.05, 17.33], [-2.34, 0.7, 17.73], [-0.81, 3.93, 17.68], [-16.35, 4.62, 6.65], [-17.82, 1.39, 6.66], [-18.59, 5.57, 7.01], [-15.58, 2.34, 7.01], [-14.68, 0.02, 7.13], [-13.27, 3.25, 7.12], [-16.34, 3.18, 9.18], [-17.84, 6.41, 9.19], [-0.01, 4.03, 9.53], [-15.52, 0.8, 9.53], [-14.73, 4.93, 9.92], [-13.24, 1.7, 9.92], [-16.33, 1.82, 11.71], [-17.86, 5.05, 11.71], [0.0, 2.67, 12.15], [-15.54, 5.9, 12.15], [-14.75, 3.53, 12.58], [-13.22, 0.29, 12.58], [-16.35, 0.42, 14.36], [-17.83, 3.66, 14.35], [-18.63, 1.32, 14.79], [-15.55, 4.55, 14.8], [-14.71, 2.15, 15.09], [-13.25, 5.4, 15.12], [-16.43, 5.27, 17.17], [-17.79, 2.11, 17.09], [-0.06, 6.25, 17.31], [-15.47, 2.92, 17.25], [-14.69, 0.63, 17.84], [-13.17, 3.86, 17.68], [-12.43, 5.46, 34.31], [-13.84, 0.93, 34.3], [-15.68, 3.5, 34.2], [-15.49, 0.1, 32.62], [-14.04, 4.36, 32.58], [-12.44, 2.24, 32.64], [-12.29, 5.28, 31.06], [-14.14, 1.38, 31.05], [-15.57, 3.31, 30.72], [-13.24, 0.09, 29.02], [-11.84, 2.04, 28.71], [-14.63, 4.6, 28.64], [-14.78, 1.16, 27.14], [-11.67, 5.48, 27.12], [-13.22, 3.34, 27.08], [-13.37, 6.36, 25.59], [-16.16, 2.46, 25.52], [-14.77, 4.42, 25.21], [-12.44, 1.19, 23.51], [-13.85, 3.13, 23.17], [-15.69, 5.7, 23.16], [-15.6, 2.27, 21.63], [-14.0, 0.16, 21.64], [-12.49, 4.47, 21.6], [-12.41, 1.11, 20.05], [-14.2, 3.73, 19.96], [-15.65, 5.67, 19.7], [-17.1, 5.46, 34.31], [-18.51, 0.93, 34.3], [-1.69, 3.5, 34.2], [-1.51, 0.1, 32.62], [-0.06, 4.36, 32.58], [-17.1, 2.24, 32.64], [-16.95, 5.28, 31.06], [-0.15, 1.38, 31.05], [-1.58, 3.31, 30.72], [-17.9, 0.09, 29.02], [-16.5, 2.04, 28.71], [-0.64, 4.6, 28.64], [-0.79, 1.16, 27.14], [-16.33, 5.48, 27.12], [-17.88, 3.34, 27.08], [-18.03, 6.36, 25.59], [-2.18, 2.46, 25.52], [-0.78, 4.42, 25.21], [-17.09, 1.18, 23.53], [-18.49, 3.13, 23.23], [-1.72, 5.68, 23.18], [-1.57, 2.26, 21.71], [-0.0, 0.14, 21.67], [-17.11, 4.48, 21.62], [-17.1, 1.1, 20.07], [-0.17, 3.57, 20.1], [-1.58, 5.54, 19.73], [-3.11, 5.46, 34.31], [-4.52, 0.93, 34.3], [-6.36, 3.5, 34.2], [-6.17, 0.1, 32.62], [-4.72, 4.36, 32.58], [-3.11, 2.24, 32.64], [-2.97, 5.28, 31.06], [-4.81, 1.38, 31.05], [-6.24, 3.31, 30.72], [-3.91, 0.09, 29.02], [-2.51, 2.04, 28.71], [-5.3, 4.6, 28.64], [-5.46, 1.16, 27.14], [-2.34, 5.48, 27.12], [-3.9, 3.34, 27.08], [-4.05, 6.36, 25.59], [-6.84, 2.46, 25.52], [-5.44, 4.42, 25.21], [-3.12, 1.16, 23.55], [-4.52, 3.11, 23.17], [-6.46, 5.62, 23.15], [-6.21, 2.25, 21.6], [-4.73, 0.05, 21.7], [-3.13, 4.43, 21.59], [-3.05, 0.99, 20.22], [-4.71, 3.54, 19.91], [-6.25, 5.41, 19.75], [-7.77, 5.46, 34.31], [-9.18, 0.93, 34.3], [-11.02, 3.5, 34.2], [-10.83, 0.1, 32.62], [-9.38, 4.36, 32.58], [-7.78, 2.24, 32.64], [-7.63, 5.28, 31.06], [-9.48, 1.38, 31.05], [-10.91, 3.31, 30.72], [-8.58, 0.09, 29.02], [-7.17, 2.04, 28.71], [-9.96, 4.6, 28.64], [-10.12, 1.16, 27.14], [-7.0, 5.48, 27.12], [-8.56, 3.34, 27.08], [-8.71, 6.36, 25.59], [-11.5, 2.46, 25.52], [-10.1, 4.42, 25.21], [-7.78, 1.16, 23.5], [-9.2, 3.1, 23.17], [-11.07, 5.68, 23.18], [-10.93, 2.26, 21.61], [-9.39, 0.08, 21.65], [-7.85, 4.38, 21.56], [-7.68, 0.89, 20.13], [-9.61, 3.62, 19.89], [-11.0, 5.63, 19.72]], "relaxed_positions_A": [[-10.13, 4.62, 6.65], [-11.6, 1.39, 6.66], [-12.37, 5.57, 7.01], [-9.37, 2.34, 7.01], [-8.46, 0.02, 7.13], [-7.05, 3.25, 7.12], [-10.13, 3.18, 9.18], [-11.62, 6.41, 9.19], [-12.44, 4.03, 9.53], [-9.31, 0.8, 9.53], [-8.51, 4.93, 9.92], [-7.03, 1.7, 9.92], [-10.11, 1.82, 11.71], [-11.64, 5.05, 11.71], [-12.43, 2.67, 12.15], [-9.32, 5.9, 12.15], [-8.53, 3.53, 12.58], [-7.0, 0.29, 12.58], [-10.1, 0.45, 14.34], [-11.63, 3.69, 14.36], [-12.39, 1.32, 14.79], [-9.34, 4.58, 14.82], [-8.52, 2.2, 15.14], [-7.01, 5.4, 15.09], [-10.07, 5.43, 17.19], [-11.51, 2.1, 17.02], [-12.41, 6.2, 17.36], [-9.23, 3.07, 17.37], [-8.41, 0.79, 17.75], [-6.95, 4.03, 17.77], [-3.92, 4.62, 6.65], [-5.39, 1.39, 6.66], [-6.15, 5.57, 7.01], [-3.15, 2.34, 7.01], [-2.25, 0.02, 7.13], [-0.84, 3.25, 7.12], [-3.91, 3.18, 9.18], [-5.41, 6.41, 9.19], [-6.23, 4.03, 9.53], [-3.09, 0.8, 9.53], [-2.29, 4.93, 9.92], [-0.81, 1.7, 9.92], [-3.9, 1.82, 11.71], [-5.43, 5.05, 11.71], [-6.22, 2.67, 12.15], [-3.11, 5.9, 12.15], [-2.32, 3.53, 12.58], [-0.79, 0.29, 12.58], [-3.89, 0.48, 14.34], [-5.4, 3.69, 14.32], [-6.2, 1.35, 14.75], [-3.11, 4.59, 14.74], [-2.31, 2.23, 15.17], [-0.8, 5.45, 15.12], [-3.9, 5.39, 17.01], [-5.41, 2.19, 17.05], [-6.18, 6.33, 17.2], [-3.11, 3.01, 17.37], [-2.31, 0.66, 17.8], [-0.83, 3.88, 17.76], [-16.35, 4.62, 6.65], [-17.82, 1.39, 6.66], [-18.59, 5.57, 7.01], [-15.58, 2.34, 7.01], [-14.68, 0.02, 7.13], [-13.27, 3.25, 7.12], [-16.34, 3.18, 9.18], [-17.84, 6.41, 9.19], [-0.01, 4.03, 9.53], [-15.52, 0.8, 9.53], [-14.73, 4.93, 9.92], [-13.24, 1.7, 9.92], [-16.33, 1.82, 11.71], [-17.86, 5.05, 11.71], [0.0, 2.67, 12.15], [-15.54, 5.9, 12.15], [-14.75, 3.53, 12.58], [-13.22, 0.29, 12.58], [-16.35, 0.45, 14.34], [-17.85, 3.7, 14.35], [-18.64, 1.36, 14.77], [-15.56, 4.59, 14.83], [-14.7, 2.18, 15.07], [-13.24, 5.43, 15.17], [-16.46, 5.17, 17.17], [-17.79, 2.06, 17.07], [-0.04, 6.21, 17.34], [-15.46, 2.85, 17.26], [-14.67, 0.61, 17.93], [-13.16, 3.83, 17.69], [-12.45, 5.44, 34.35], [-13.86, 0.92, 34.34], [-15.7, 3.49, 34.25], [-15.51, 0.08, 32.66], [-14.06, 4.34, 32.62], [-12.45, 2.23, 32.68], [-12.31, 5.26, 31.1], [-14.16, 1.37, 31.1], [-15.58, 3.29, 30.77], [-13.25, 0.07, 29.07], [-11.85, 2.03, 28.75], [-14.64, 4.59, 28.69], [-14.8, 1.14, 27.19], [-11.68, 5.47, 27.16], [-13.24, 3.33, 27.13], [-13.39, 6.35, 25.64], [-16.18, 2.44, 25.56], [-14.78, 4.4, 25.26], [-12.46, 1.18, 23.55], [-13.85, 3.14, 23.21], [-15.7, 5.7, 23.22], [-15.59, 2.25, 21.67], [-14.04, 0.11, 21.68], [-12.48, 4.46, 21.66], [-12.42, 1.02, 20.11], [-14.16, 3.7, 20.01], [-15.66, 5.61, 19.7], [-17.11, 5.44, 34.35], [-18.52, 0.92, 34.34], [-1.71, 3.49, 34.25], [-1.52, 0.08, 32.66], [-0.08, 4.34, 32.62], [-17.12, 2.23, 32.68], [-16.97, 5.26, 31.1], [-0.17, 1.37, 31.1], [-1.6, 3.29, 30.77], [-17.92, 0.07, 29.07], [-16.51, 2.03, 28.75], [-0.66, 4.59, 28.69], [-0.81, 1.14, 27.19], [-16.35, 5.47, 27.16], [-17.9, 3.33, 27.13], [-18.05, 6.35, 25.64], [-2.2, 2.44, 25.56], [-0.8, 4.4, 25.26], [-17.11, 1.18, 23.57], [-18.48, 3.14, 23.27], [-1.73, 5.68, 23.24], [-1.57, 2.25, 21.76], [-0.02, 0.11, 21.73], [-17.1, 4.49, 21.66], [-17.1, 1.06, 20.15], [-0.18, 3.58, 20.15], [-1.61, 5.55, 19.8], [-3.13, 5.44, 34.35], [-4.54, 0.92, 34.34], [-6.37, 3.49, 34.25], [-6.19, 0.08, 32.66], [-4.74, 4.34, 32.62], [-3.13, 2.23, 32.68], [-2.98, 5.26, 31.1], [-4.83, 1.37, 31.1], [-6.26, 3.29, 30.77], [-3.93, 0.07, 29.07], [-2.53, 2.03, 28.75], [-5.32, 4.59, 28.69], [-5.47, 1.14, 27.19], [-2.36, 5.47, 27.16], [-3.92, 3.33, 27.13], [-4.06, 6.35, 25.64], [-6.86, 2.44, 25.56], [-5.46, 4.4, 25.26], [-3.13, 1.17, 23.59], [-4.53, 3.11, 23.2], [-6.47, 5.62, 23.23], [-6.21, 2.22, 21.62], [-4.75, 0.01, 21.78], [-3.13, 4.43, 21.65], [-3.08, 0.97, 20.31], [-4.68, 3.55, 19.93], [-6.23, 5.4, 19.78], [-7.79, 5.44, 34.35], [-9.2, 0.92, 34.34], [-11.03, 3.49, 34.25], [-10.85, 0.08, 32.66], [-9.4, 4.34, 32.62], [-7.79, 2.23, 32.68], [-7.64, 5.26, 31.1], [-9.49, 1.37, 31.1], [-10.92, 3.29, 30.77], [-8.59, 0.07, 29.07], [-7.19, 2.03, 28.75], [-9.98, 4.59, 28.69], [-10.14, 1.14, 27.19], [-7.02, 5.47, 27.16], [-8.58, 3.33, 27.13], [-8.73, 6.35, 25.64], [-11.52, 2.44, 25.56], [-10.12, 4.4, 25.26], [-7.8, 1.17, 23.55], [-9.2, 3.1, 23.19], [-11.07, 5.68, 23.25], [-10.93, 2.24, 21.64], [-9.39, 0.05, 21.72], [-7.84, 4.38, 21.6], [-7.7, 0.85, 20.18], [-9.58, 3.58, 19.93], [-10.98, 5.57, 19.77]], "largest_force_eV_per_A": 0.043}, "run_times": ["structure search with the learned potential PET-MAD and D3 (198 atoms): 320 s on 16 vCPUs (AMD EPYC).", "r²SCAN+rVV10 relaxation of a slab in our DFT code, 3 runs (90 to 198 atoms): 239 to 3,394 s each on 16 vCPUs (AMD EPYC, Intel Xeon).", "r²SCAN+rVV10 single point of a slab in our DFT code (198 atoms): 671 s on 60 vCPUs (Intel Xeon).", "r²SCAN+rVV10 single point of a slab in our DFT code, 2 runs (90 to 108 atoms): 277 to 464 s each on 16 vCPUs (Intel Xeon)."]}